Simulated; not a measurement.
{"formula": "Ni9CuZn2", "space_group": "P4/mmm", "property": "electric field gradients and quadrupole couplings", "method": {"name": "r²SCAN", "program": "our DFT code", "known_error": "In our tests on 74 crystals, none a known magnet or with a U, 83 quadrupole couplings lay typically 10% from the measured ones, but small ones can be far off, and in four salts with nearly degenerate d orbitals Fe's Mössbauer splittings were mostly 1.6 to 3 times too large."}, "notes": ["The gradients are for atoms at rest. Vzz is the tensor's principal value of largest size. A coupling is the size of eQVzz/h, for the isotope's tabulated quadrupole moment Q (Stone, IAEA, INDC(NDS)-0833, 2021). A site's number counts its element's sites in the structure's order.", "The gradient at Ni1, Ni2, Ni3 and Ni4 is less sure than the known error says. In our repeats of gradients over 0.3 × 10²¹ V/m² that passed our other checks, our DFT code's and VASP's sizes differed by over a quarter at 17 of 48 sites of Ni and 12 of 44 of Ir, against 4% of all others.", "The gradients are those of the magnetic state, whose order, uneven filling of the orbitals or slight distortion can give a site a gradient or an asymmetry that the structure's symmetry forbids. Where it makes a site's atoms differ, the largest is given. An NQR line leaves out the hyperfine field of that order, which would split it.", "The remaining notes are on the crystal's structure and ground state.", "r²SCAN can give a metal moments that are too large, or that the real one lacks, and can choose the wrong order."], "caution": "Some of these results are doubtful; see the notes after them.", "structure": {"cell": {"a": 3.521, "c": 10.552}, "sites": [["Ni", "1a", 0, 0, 0], ["Ni", "2e", 0, 0.5, 0.5], ["Ni", "2g", 0, 0, 0.3321], ["Ni", "4i", 0, 0.5, 0.1642], ["Cu", "1c", 0.5, 0.5, 0], ["Zn", "2h", 0.5, 0.5, 0.3323]], "relaxed_in": "r²SCAN", "starting_structure": "a calculated one from the Alexandria database"}, "values": {"sites": {"Ni1": {"Vzz_1e21_V_per_m2": 1.08, "asymmetry": 0.0, "isotope": "61Ni", "quadrupole_coupling_size_MHz": 4.22, "highest_NQR_line_MHz": 2.11}, "Ni2": {"Vzz_1e21_V_per_m2": 0.3, "asymmetry": 0.3, "isotope": "61Ni", "quadrupole_coupling_size_MHz": 1.19, "highest_NQR_line_MHz": 0.604}, "Ni3": {"Vzz_1e21_V_per_m2": -0.22, "asymmetry": 0.0, "isotope": "61Ni", "quadrupole_coupling_size_MHz": 0.869, "highest_NQR_line_MHz": 0.434}, "Ni4": {"Vzz_1e21_V_per_m2": 0.57, "asymmetry": 0.02, "isotope": "61Ni", "quadrupole_coupling_size_MHz": 2.24, "highest_NQR_line_MHz": 1.12}, "Cu": {"Vzz_1e21_V_per_m2": -0.1, "asymmetry": 0.0, "Vzz_axis": "along c", "isotope": "63Cu", "quadrupole_coupling_size_MHz": 0.523, "highest_NQR_line_MHz": 0.262}, "Zn": {"Vzz_1e21_V_per_m2": -0.06, "asymmetry": 0.0, "isotope": "67Zn", "quadrupole_coupling_size_MHz": 0.164, "highest_NQR_line_MHz": 0.049}}}, "ground_state": {"method": "r²SCAN", "program": "our DFT code", "energy_above_hull_meV_per_atom": 33, "magnetic_order": "ferromagnetic"}, "notes_on_the_results": {"notes": ["At Cu, a coarser mesh of k-points changes the gradient by 5%.", "By Löwdin's projections, Cu's d orbitals hold 9.73 electrons, and dxy + dx²−y² − (dxz + dyz)/2 − dz² is 0.00, with z along the axis of Vzz. These counts move charge from anions to cations, so they compare only between sites with like neighbours, and to about 0.03 electron. A positive imbalance makes Vzz more positive, but uneven p orbitals, which aren't counted, often outweigh it.", "At Ni1, Ni2, Ni3, Ni4 and Zn, a coarser mesh of k-points may change the gradient by up to a quarter, or by 0.04 × 10²¹ V/m² where it is small."]}, "run_times": {"this_property": ["Our DFT code, r²SCAN single point with electric field gradients, 2 runs (12 atoms, spin-polarised): 38 s (726 k-points) and 72 s (1,352 k-points) on 16 vCPUs.", "Our DFT code, r²SCAN single point (12 atoms, 726 k-points, spin-polarised): 46 s on 16 vCPUs (AMD EPYC).", "Together these used 42 vCPU-minutes."]}}